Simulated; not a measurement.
{"formula": "Sr2Pd5Ga4", "space_group": "Fmmm", "property": "orbital make-up of the electronic states", "method": {"name": "r²SCAN, with Löwdin's projections of the states", "program": "our DFT code", "known_error": "In our tests on 61 crystals, our DFT code and VASP agreed within 0.05 eV on a centre and 1 point on a share nine times in ten, but another choice of orbitals often changes a share by 10 to 60% of itself, and typically moves a centre by 0.1 eV, or by 0.3 for an early metal's d and 0.7 for a metal's p."}, "notes": ["Our DFT code projects the states on free atoms' orbitals, made orthogonal by Löwdin's method, and our own script averages over energy, so counts and shares are approximate.", "A shell's centre is the mean energy of the middle 80% of its filled states, over all its element's atoms, and its marks are the means around their 10% and 90% points. Its count includes its share of the bonds, so a formally empty shell has one too.", "Energies are from the Fermi level, and states are counted down to −12 eV, or −17 for Ga 4s and Ga 4p. A shell may have gaps between its marks, so its centre is a mean and needn't be a level. Weight in a distant band can pull a mark far out, and the centre too.", "Densities of states are of both spins, and are converged to about 5%, except beside narrow peaks and in dips. Those at the Fermi level are averaged over about 0.1 eV, so beside a steep edge they take in its tail.", "The rest of the states lies in shells that aren't named, such as most elements' outer s, or in no orbital, as between the atoms. Most metals' empty p shells aren't projected on, so their neighbours' counts and shares take in part of that weight.", "The empty d shell of Sr is projected on for the shares, and not for the counts.", "The d shell of Sr is wide enough to take in part of the neighbours' states, so its weight at the Fermi level can be too high."], "values": {"filled_shells": {"Pd 4d": {"electrons_per_atom": 9.4, "centre_eV": -3.41, "lower_mark_eV": -4.9, "upper_mark_eV": -2.2}, "Ga 4s": {"electrons_per_atom": 1.3, "centre_eV": -6.62, "lower_mark_eV": -8.5, "upper_mark_eV": -1.8}, "Ga 4p": {"electrons_per_atom": 2.3, "centre_eV": -2.93, "lower_mark_eV": -5.8, "upper_mark_eV": -0.4}}, "states_at_the_fermi_level_per_eV_per_atom": 0.39, "mean_states_per_eV_per_atom_in_ranges_from_the_fermi_level": {"−1.5 to 0 eV": 0.36, "−0.3 to 0 eV": 0.44, "0 to 0.3 eV": 0.35, "0 to 1.5 eV": 0.44}, "shares_at_the_fermi_level_percent": {"Ga 4p": 47, "Pd 4d": 26, "Sr 4d": 12, "Ga 4s": 5, "the rest": 9}, "states_at_the_fermi_level_per_eV_per_atom_of_its_element": {"Sr 4d": 0.27, "Pd 4d": 0.22, "Ga 4s": 0.06, "Ga 4p": 0.51}}, "structure": {"cell": {"a": 5.756, "b": 9.923, "c": 15.191}, "sites": [["Sr", "8i", 0, 0, 0.3674], ["Pd", "4a", 0, 0, 0], ["Pd", "8e", 0.25, 0.25, 0], ["Pd", "8f", 0.25, 0.25, 0.25], ["Ga", "16m", 0, 0.1613, 0.1281]], "relaxed_in": "r²SCAN", "starting_structure": "a calculated one from the Alexandria database"}, "ground_state": {"method": "r²SCAN", "program": "our DFT code", "energy_above_hull_meV_per_atom": 31, "magnetic_order": "none"}, "notes_on_the_results": {"notes": ["Within 1.5 eV of the Fermi level the density of states, per eV and atom and averaged over about 0.1 eV, is highest (0.56) at +0.85 eV. Within 1.5 eV of the Fermi level it is lowest (0.20) at −0.60 eV."]}, "run_times": {"this_property": ["Our DFT code, r²SCAN single point with density of states, 2 runs (11 atoms, 8×8×8 k-mesh, 14×14×14 k-mesh for the density of states): 39 to 61 s each on 16 vCPUs (AMD EPYC).", "Of these, the runs added for the analysis of the shells (methods run: r²SCAN) used 16 vCPU-minutes.", "Of these, the runs added for the analysis of the Fermi level (methods run: r²SCAN) used 10 vCPU-minutes.", "A calculation may also rest on runs that weren't added for it."]}}